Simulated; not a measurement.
{"formula": "Ba4Ir", "space_group": "I4_1/amd", "property": "magnetic moments under pressure", "method": {"name": "r²SCAN, from cells of slightly less and more volume with the shape and atoms relaxed, at 0 K", "program": "dft", "known_error": "In our tests of r²SCAN on three strongly magnetic metals, the net moment's fall with pressure was within 12% of the measured one in two of them, but three times too small in YFe₂, and in 29 crystals whose d ln m/d ln V was 1 or more, another meta-GGA found no magnetic order in half, and typically differed by a factor of two in the rest."}, "notes": ["The values leave out spin–orbit coupling.", "The remaining notes are on the crystal's structure and ground state.", "r²SCAN can give a metal moments that are too large, or that the real one lacks, and can choose the wrong order."], "caution": "Some of these results are doubtful; see the notes after them.", "structure": {"origin_choice": 2, "cell": {"a": 9.944, "c": 9.71}, "sites": [["Ba", "16h", 0, 0.0438, 0.1918], ["Ir", "4a", 0, 0.75, 0.125]], "relaxed_in": "r²SCAN", "starting_structure": "a calculated one, made by putting other elements into a structure from the Materials Project or the Crystallography Open Database and relaxing it with the learned potential PET-OMat"}, "values": {"log_moment_slope_with_log_volume": -1.31, "hydrostatic_bulk_modulus_GPa": 13.9}, "ground_state": {"method": "r²SCAN", "program": "dft", "energy_above_hull_meV_per_atom": 28, "magnetic_order": "ferromagnetic", "kind_of_order_is_decided_in_this_method": false}, "notes_on_the_results": {"notes": ["With 2% less and more volume (steps of 0.02 in ln V), and the shape and atoms relaxed, in the same magnetic order, the pressure changes by +0.29 and −0.27 GPa, which is a bulk modulus of 13.9 GPa. Each 1% of volume changes a by 0.24% and c by 0.52%.", "The integral of the spin density's size, which is 0.24 μB per atom, changes by +2.48% when squeezed and by −2.75% when stretched, so d ln m/d ln V is −1.31. The net moment changes by 0.000 and −0.004 μB per formula unit.", "Its elastic constants didn't settle whether the structure is mechanically stable, and these results are for it with its symmetry kept.", "The remaining notes are on the crystal's structure and ground state.", "The crystal lies 28 meV per atom above another structure of this formula, one from OQMD in space group Cmmm.", "The magnetic order is undecided, since no order with opposed spins was tried."]}, "run_times": {"this_property": ["r²SCAN relaxation in a fixed cell, 5 runs (10 atoms, 192 k-points, spin-polarised): from 34 s (1 step) to 70 s (2 steps) on 16 vCPUs, summing to 4.0 min."]}}